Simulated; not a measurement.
{"formula": "FeTiMoO6", "space_group": "P4_2nm", "property": "band gap", "method": {"name": "HSE06, without phonons or spin–orbit coupling", "program": "dft", "known_error": "In our tests on 44 magnetic insulators of 3d metals, HSE06 missed the measured gap, mostly an edge of absorption, by 0.7 eV on average, and was usually too wide."}, "notes": ["Whether the gap is direct is judged in the zone of the magnetic cell, which is twice as large as the crystal's primitive cell and folds its bands.", "The remaining notes are on the crystal's structure and ground state.", "r²SCAN+U can choose the wrong magnetic order, or give one to a crystal that really has none."], "values": {"band_gap_eV": 1.15, "gap_type": "indirect", "least_direct_gap_eV": 1.2, "sizes_of_the_largest_moments_within_atomic_spheres_μB": {"Fe": 3.57}}, "structure": {"cell": {"a": 4.687, "c": 8.9}, "sites": [["Fe", "2a", 0, 0, 0], ["Ti", "2a", 0, 0, 0.3346], ["Mo", "2a", 0, 0, 0.6735], ["O", "4c", 0.1877, 0.1877, 0.5037], ["O", "4c", 0.2077, 0.2077, 0.8184], ["O", "4c", 0.211, 0.211, 0.1786]], "relaxed_in": "r²SCAN+U (U = 2.5 eV on Fe, 1.4 eV on Ti and 2.7 eV on Mo)", "starting_structure": "a calculated one from the Alexandria database"}, "ground_state": {"method": "r²SCAN+U", "program": "dft", "energy_above_hull_meV_per_atom": 63, "band_gap_eV": 0.84, "magnetic_order": "antiferromagnetic"}, "run_times": {"this_property": ["HSE06 single point with band energies, 2 runs (36 atoms, 45 k-points, bands at 10 k-points, spin-polarised): 3.0 to 3.1 min each on 32 vCPUs (Intel Xeon).", "PBEsol+U single point, 2 runs (36 atoms, 12 k-points, spin-polarised): 15 to 17 s each on 4 vCPUs (AMD EPYC).", "PBEsol+U search for the lowest filling of the orbitals (36 atoms, 12 k-points, spin-polarised, light settings): 2.1 min on 4 vCPUs (AMD EPYC).", "Together these used 3.4 vCPU-hours."]}}